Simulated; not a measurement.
{"formula": "C5H4O3", "space_group": "P2_12_12_1", "property": "spin–orbit splittings at the band edges", "method": {"name": "r²SCAN with spin–orbit coupling", "program": "dft", "known_error": "In our tests on 11 semiconductors with no atom heavier than tellurium, r²SCAN's split-off energies were typically 5% under the measured ones (in Carrier and Wei, arXiv:cond-mat/0403409), while its gaps are usually too narrow, and its spin splittings have had only one test against measurement (Sakano et al., arXiv:1205.3005)."}, "notes": ["The bands, and so the gap, were made self-consistent with spin–orbit coupling, with no atom moved.", "Coordinates of k are in the reciprocal axes of the conventional cell.", "The remaining notes are on the crystal's structure and ground state.", "In a crystal of molecules, the gap in r²SCAN+rVV10 was typically 35 to 45% narrower than by G₀W₀ in our tests."], "structure": {"cell": {"a": 5.38, "b": 7.132, "c": 12.126}, "sites": [["C", "4a", 0.0055, 0.0946, 0.0342], ["C", "4a", 0.1083, 0.0879, 0.539], ["C", "4a", 0.133, 0.8912, 0.1987], ["C", "4a", 0.142, 0.2322, 0.7059], ["C", "4a", 0.1582, 0.9796, 0.0875], ["H", "4a", 0.0355, 0.3071, 0.2921], ["H", "4a", 0.0476, 0.1408, 0.9512], ["H", "4a", 0.1646, 0.6426, 0.4279], ["H", "4a", 0.1383, 0.9897, 0.2678], ["O", "4a", 0.0032, 0.7109, 0.8866], ["O", "4a", 0.0086, 0.0542, 0.4526], ["O", "4a", 0.0783, 0.3377, 0.7777]], "relaxed_in": "r²SCAN+rVV10", "starting_structure": "a measured one from the Crystallography Open Database"}, "values": {"r²SCAN_gap_without_the_coupling_eV": 3.95, "r²SCAN_gap_with_the_coupling_eV": 3.95, "valence_top_at": "near k = (0.46, 0, 0)", "conduction_bottom_at": "zone-boundary point k = (0.5, 0, 0)", "valence_spin_splitting_meV": 2, "conduction_spin_splitting_meV": 0}, "ground_state": {"method": "r²SCAN+rVV10", "program": "dft", "energy_above_hull_meV_per_atom": 247, "magnetic_order": "none"}, "notes_on_the_results": {"notes": ["Without the coupling, neither edge is a threefold level that lies clear of the other bands, so no split-off energy is given.", "Spins at the valence edge: the band's two branches lie 2.5 meV apart. The edge lies 0.049 Å⁻¹ from the zone-boundary point k = (0.5, 0, 0), where time reversal makes them meet, and 6.7 meV higher than the band there. That is more than the splitting, so the edge has been moved by something else, and no linear coefficient describes it.", "Spins at the conduction edge: the band's two branches lie within 1 meV of each other. At the zone-boundary point k = (0.5, 0, 0) the level is fourfold, or nearly, so no one linear coefficient describes it.", "The remaining notes are on the crystal's structure and ground state.", "Its volume ends 5% smaller than in the measured structure from which it began. The calculation leaves out thermal and zero-point expansion."]}, "run_times": {"this_property": ["r²SCAN single point (48 atoms, 24 k-points): 30 s on 4 vCPUs (Intel Xeon).", "r²SCAN single point (48 atoms, 80 k-points): 19 s on 16 vCPUs (Intel Xeon).", "r²SCAN single point with band energies, 3 runs (48 atoms, 24 k-points): from 7 s (bands at 6 k-points) to 22 s (bands at 62 k-points) on 16 vCPUs, summing to 40 s.", "r²SCAN+SOC single point with band energies (48 atoms, 24 k-points, with a search for the band edges over many further k-points): 1.8 min on 16 vCPUs (Intel Xeon).", "Together these used 47 vCPU-minutes."]}}